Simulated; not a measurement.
{"formula": "SmMnSi2", "space_group": "Cmcm", "property": "electric field gradients and quadrupole couplings", "method": {"name": "r²SCAN", "program": "our DFT code", "known_error": "In our tests on 74 crystals, none a known magnet or with a U, 83 quadrupole couplings lay typically 10% from the measured ones, but small ones can be far off, and in four salts with nearly degenerate d orbitals Fe's Mössbauer splittings were mostly 1.6 to 3 times too large."}, "notes": ["The gradients are for atoms at rest. Vzz is the tensor's principal value of largest size. A coupling is the size of eQVzz/h, for the isotope's tabulated quadrupole moment Q (Stone, IAEA, INDC(NDS)-0833, 2021). A site's number counts its element's sites in the structure's order.", "The gradients are those of the magnetic state, whose order, uneven filling of the orbitals or slight distortion can give a site a gradient or an asymmetry that the structure's symmetry forbids. Where it makes a site's atoms differ, the largest is given. An NQR line leaves out the hyperfine field of that order, which would split it.", "In our tests on five metals of lanthanides with 4f in the core, each relaxed in both codes, our DFT code's and VASP's gradients at atoms other than the lanthanide and Pt differed by up to a quarter, and small ones and their asymmetries by more.", "Any hyperfine field from the 4f moments of Sm is left out.", "The remaining notes are on the crystal's structure and ground state.", "Sm is calculated as trivalent, with its 4f electrons held in the core, so their moment and levels are left out. Its PAW file is pslibrary's, regenerated with an added f projector that was set by agreement with VASP.", "r²SCAN can give a metal moments that are too large, or that the real one lacks, and can choose the wrong order."], "caution": "Some of these results are doubtful; see the notes after them.", "values": {"sites": {"Sm": {"Vzz_1e21_V_per_m2": null}, "Mn": {"Vzz_1e21_V_per_m2": 0.95, "asymmetry": 0.36, "Vzz_axis": "at 58° to its shortest bond (to Si)", "isotope": "55Mn", "quadrupole_coupling_size_MHz": 7.59, "highest_NQR_line_MHz": 2.22}, "Si1": {"Vzz_1e21_V_per_m2": 3.34, "asymmetry": 0.09}, "Si2": {"Vzz_1e21_V_per_m2": -1.96, "asymmetry": 0.9}}}, "structure": {"cell": {"a": 4.088, "b": 17.444, "c": 4.026}, "sites": [["Sm", "4c", 0, 0.1002, 0.25], ["Mn", "4c", 0, 0.7504, 0.25], ["Si", "4c", 0, 0.3278, 0.25], ["Si", "4c", 0, 0.4652, 0.25]], "relaxed_in": "r²SCAN", "starting_structure": "a calculated one from the Materials Project"}, "ground_state": {"method": "r²SCAN", "program": "our DFT code", "energy_above_hull_meV_per_atom": 0, "magnetic_order_without_4f_moments": "antiferromagnetic"}, "notes_on_the_results": {"notes": ["In 10²¹ V/m², Vzz comes out as −2.51 (asymmetry 0.66) at Sm. That isn't given as a value, since the 4f electrons are frozen as a round shell, which leaves out their own gradient.", "By Löwdin's projections, Mn's d orbitals hold 5.76 electrons, and dxy + dx²−y² − (dxz + dyz)/2 − dz² is +0.02, with z along the axis of Vzz. These counts move charge from anions to cations, so they compare only between sites with like neighbours, and to about 0.03 electron. A positive imbalance makes Vzz more positive, but uneven p orbitals, which aren't counted, often outweigh it.", "At Si1 and Si2, a coarser mesh of k-points may change the gradient by up to a quarter, or by 0.04 × 10²¹ V/m² where it is small.", "Where the asymmetry is near 1, Vzz's sign and axis say little.", "The remaining notes are on the crystal's structure and ground state.", "In its magnetic order, a distortion shifts atoms by up to 0.03 Å, which is averaged out in the structure that is given."]}, "run_times": {"this_property": ["Our DFT code, r²SCAN single point with electric field gradients, 2 runs (16 atoms, spin-polarised): 34 s (288 k-points) and 54 s (660 k-points) on 16 vCPUs (AMD EPYC).", "Our DFT code, r²SCAN single point (16 atoms, 384 k-points, spin-polarised): 44 s on 16 vCPUs (AMD EPYC).", "Together these used 35 vCPU-minutes."]}}